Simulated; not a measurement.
{"formula": "CsFePO4·6H2O", "space_group": "P1", "property": "refractive index and optical absorption", "method": {"name": "r²SCAN+U by independent particles, moved to HSE06's gap, without excitons, local fields, phonons or spin–orbit coupling", "program": "dft", "known_error": "We have no test on magnets, and in our tests on 54 other crystals with direct gaps over 1.2 eV, it missed the refractive index measured below the gap by 3% on average."}, "notes": ["In a magnet one shift for all transitions is crude, and those within an ion's own shell, which colour many such crystals, are missing.", "The onsets share the error of HSE06's gap. In our tests on 44 magnetic insulators of 3d metals, HSE06 missed the measured gap, mostly an edge of absorption, by 0.7 eV on average, and was usually too wide.", "The remaining notes are on the crystal's structure and ground state.", "In our tests on oxides, the gap in r²SCAN with a U missed measured ones by 0.5 eV on average, and was about as often too wide as too narrow.", "r²SCAN+U can choose the wrong magnetic order, or give one to a crystal that really has none."], "caution": "The crystal's structure or ground state is in some doubt; see the notes after the results.", "values": {"refractive_index_at_long_wavelengths": 1.54, "electronic_permittivity": 2.36, "refractive_index_at_589_nm": 1.55, "birefringence_at_long_wavelengths": 0.009, "birefringence_at_589_nm": 0.009, "abbe_number": 67, "onset_of_direct_absorption_at_1_per_μm_eV": 6.12, "onset_above_band_gap_eV": 2.28, "onset_of_direct_absorption_at_10_per_μm_eV": 7.36, "direct_absorption_at_589_nm_per_μm": 0, "efficiency_of_an_ideal_solar_cell_0.5_μm_thick_by_direct_absorption_percent": 0.0}, "structure": {"cell": {"a": 7.031, "b": 7.032, "c": 7.015, "alpha": 90.45, "beta": 61.25, "gamma": 61.09}, "sites": [["Cs", "1a", 0.0045, 0.0087, -0.0123], ["Fe", "1a", 0.5031, 0.7619, 0.2331], ["H", "1a", 0.0217, 0.5165, 0.874], ["H", "1a", 0.0185, 0.5146, 0.1093], ["H", "1a", 0.3767, 0.1271, 0.5284], ["H", "1a", 0.3734, 0.5143, 0.0864], ["H", "1a", 0.3923, 0.1545, 0.0999], ["H", "1a", 0.4116, 0.4675, 0.4787], ["H", "1a", 0.6022, 0.898, 0.5313], ["H", "1a", 0.605, 0.508, 0.8518], ["H", "1a", 0.6228, 0.9228, 0.8719], ["H", "1a", 0.6428, 0.4681, 0.4743], ["H", "1a", 0.9823, 0.8964, 0.4921], ["H", "1a", 0.9851, 0.1284, 0.4911], ["P", "1a", 0.0027, 0.5051, 0.5008], ["O", "1a", 0.0893, 0.9602, 0.4198], ["O", "1a", 0.174, 0.4253, 0.236], ["O", "1a", 0.1795, 0.4169, 0.5935], ["O", "1a", 0.4623, 0.9604, 0.5015], ["O", "1a", 0.463, 0.592, 0.0169], ["O", "1a", 0.5291, 0.988, 0.039], ["O", "1a", 0.5565, 0.4891, 0.3919], ["O", "1a", 0.8267, 0.7696, 0.5908], ["O", "1a", 0.8302, 0.4086, 0.5814], ["O", "1a", 0.9142, 0.5884, 0.0428]], "relaxed_in": "r²SCAN+U (U = 2.5 eV on Fe)", "starting_structure": "a calculated one from the Alexandria database"}, "ground_state": {"method": "r²SCAN+U", "program": "dft", "energy_above_hull_meV_per_atom": 0, "magnetic_order": "ferromagnetic", "kind_of_order_is_decided_in_this_method": false}, "notes_on_the_results": {"notes": ["Every transition is moved up by 0.57 eV, which makes the least direct gap 3.91 eV, as in HSE06. The band gap in HSE06 is 3.84 eV, and without a phonon or the flip of a spin nothing is absorbed between the two.", "The transition across r²SCAN+U's least direct gap, at Γ, is forbidden or nearly so: its Kane energy 2|p|²/m is under 0.01 eV. No transition at that point up to 3.0 eV higher has a mean Kane energy of 1 eV.", "Direct absorption that is under 1 per μm, but can still matter in a thick piece, begins at the least direct gap of 3.91 eV.", "Some polarisation reaches 1 per μm at 6.05 eV, and at 6.31 eV all of them do, a spread of 0.26 eV. The first polarisation lies at 48° from c and the last at 5° from a, 84° apart.", "Up to 11 eV, the mean ε₂, smoothed by 0.1 eV, has peaks of 0.97 at 8.5 eV and 1.7 at 10.0 eV.", "The remaining notes are on the crystal's structure and ground state.", "The lowest calculated mixture of competing phases rests on the fitted energy of Fe, with which that metal's compounds are usually off by 0.1 eV for each of its atoms, and seldom by over 0.3. Alloys and other metal-rich compounds of Fe are left out in r²SCAN+U, and one of them might lower the mixture.", "The magnetic order is undecided, since the lowest states are too close to rank with confidence. The spins lie 7.0 Å or more apart and hardly couple, so they would be paramagnetic at all but the lowest temperatures."]}, "run_times": {"this_property": ["HSE06 single point with band energies (25 atoms, 3×3×3 k-mesh, bands at 8 k-points, spin-polarised): 83 s on 16 vCPUs (Intel Xeon).", "r²SCAN+U single point with independent-particle optics (25 atoms, 180 k-points, 120 bands, k·p interpolation between the k-points, spin-polarised): 2.0 min on 16 vCPUs (AMD EPYC).", "r²SCAN+U single point with independent-particle optics (25 atoms, 180 k-points, 1 k-point for the optics, 41 empty bands, spin-polarised): 3.6 min on 16 vCPUs (Intel Xeon).", "Together these used 1.9 vCPU-hours."]}}